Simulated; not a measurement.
{"formula": "MgPt(BO3)2", "space_group": "R-3", "property": "lattice thermal conductivity", "of": {"temperature_K": 300}, "method": {"name": "the phonons' Boltzmann equation with three-phonon, four-phonon and isotope scattering, and wave-like tunnelling between branches, on forces from r²SCAN", "program": "The DFT code, phono3py 4.13 and FourPhonon 1.3, with our own scripts for the force constants", "known_error": "In our test of r²SCAN near 300 K on 44 crystals that are bonded in three dimensions, it lay typically 13% above single crystals' measured values and 50% above polycrystals', and one in ten was off by a factor of 2."}, "notes": ["The conductivity is a mean over directions, for the perfect lattice as it is at 0 K, whether or not that survives to this temperature.", "The force constants were fitted to the forces in 142 randomly displaced supercells, with Born charges found by perturbation theory with r²SCAN.", "The strongest bonds set the cubic forces' share, which says little of a loosely held atom.", "The carriers' medians are weighted by the heat that each mode carries, and that of the free path needn't be the product of the other two. These medians follow whichever modes still carry the heat, so more scattering can raise them.", "The carriers' speed along a direction is only its part that way, and the figures that name no direction are of the mean.", "Branches are counted from the lowest at each wavevector.", "The phonons' mesh has 1,089 wavevectors, and a listed mode's share of the heat is that of all its equivalent wavevectors together. The modes nearest Γ also stand for the longer waves that the mesh misses, so their shares, and those of the lowest frequencies, depend on the mesh.", "Tunnelling between branches is in the conductivity, and is left out of the shares of the heat and of the medians.", "The grains' walls are taken to scatter every phonon. The values by axis within one grain include tunnelling.", "The crystal is taken as perfectly ordered, and any mixing of its elements on one kind of site, as in a solid solution, would usually lower the conductivity, and greatly if their masses differ widely.", "Wavevectors q are in the reciprocal axes of the conventional cell.", "The values leave out spin–orbit coupling.", "The remaining notes are on the crystal's structure and ground state.", "In our tests on compounds of Rh, Ir, Pd, Pt or Au with oxygen or a halogen, the gap in r²SCAN was typically 30 to 50% narrower than HSE06's, which may itself be too wide."], "values": {"conductivity_W_per_m_K": 27, "conductivity_by_axis_W_per_m_K": {"a": 32, "b": 32, "c": 16}, "isotopically_pure_conductivity_W_per_m_K": 27, "conductivity_in_100_nm_grains_W_per_m_K": 14, "conductivity_by_axis_within_one_100_nm_grain_W_per_m_K": {"a": 16, "b": 16, "c": 7.9}, "frequency_below_which_heat_is_carried_in_100_nm_grains_cm-1": {"50%": 118, "90%": 281}, "percent_of_heat_by_the_lowest_three_branches_in_100_nm_grains": 79, "lattice_thermal_diffusivity_mm2_per_s": 9.9, "isochoric_heat_capacity_MJ_per_m3_K": 2.69, "heat_carriers": {"median_free_path_nm": 95, "median_speed_km_per_s": 3.6, "median_lifetime_ps": 24, "percent_of_heat_capacity_that_carries_half_the_heat": 1.4}, "heat_carriers_along_the_best_direction": {"median_speed_km_per_s": 3.0, "median_lifetime_ps": 24, "percent_of_heat_capacity_that_carries_half_the_heat": 0.9}, "heat_carriers_along_the_worst_direction": {"median_speed_km_per_s": 2.0, "median_lifetime_ps": 24, "percent_of_heat_capacity_that_carries_half_the_heat": 0.7}, "frequency_below_which_heat_is_carried_cm-1": {"50%": 98, "90%": 220}, "percent_of_heat_by_frequency_cm-1": {"0 to 50": 16, "50 to 100": 37, "100 to 150": 28, "150 to 200": 7, "200 to 250": 4, "250 to 300": 4, "over 300": 4}, "percent_of_heat_by_branch": {"1": 21, "2": 38, "3": 30, "4": 3, "5": 2, "6": 1, "7 to 30": 6}, "modes_that_carry_the_most_heat": [{"branch": 2, "at": "q = (1/11, 0, 0)", "equivalent_wavevectors": 6, "frequency_cm-1": 35, "speed_km_per_s": 4.9, "lifetime_ps": 140, "percent_of_heat": 5.4}, {"branch": 3, "at": "q = (1/11, 0, 0)", "equivalent_wavevectors": 6, "frequency_cm-1": 58, "speed_km_per_s": 7.6, "lifetime_ps": 50, "percent_of_heat": 4.7}, {"branch": 3, "at": "q = (0, 0, 1/3)", "equivalent_wavevectors": 2, "frequency_cm-1": 43, "speed_km_per_s": 5.5, "lifetime_ps": 130, "percent_of_heat": 2.5}, {"branch": 2, "at": "q = (1/11, 0, 1/3)", "equivalent_wavevectors": 6, "frequency_cm-1": 38, "speed_km_per_s": 3.6, "lifetime_ps": 110, "percent_of_heat": 2.1}, {"branch": 3, "at": "q = (1/11, 1/11, 0)", "equivalent_wavevectors": 6, "frequency_cm-1": 98, "speed_km_per_s": 6.8, "lifetime_ps": 31, "percent_of_heat": 1.8}, {"branch": 2, "at": "q = (2/11, 0, 1/3)", "equivalent_wavevectors": 6, "frequency_cm-1": 67, "speed_km_per_s": 4.4, "lifetime_ps": 81, "percent_of_heat": 1.8}, {"branch": 1, "at": "q = (0, 1/11, 1/3)", "equivalent_wavevectors": 6, "frequency_cm-1": 40, "speed_km_per_s": 3.9, "lifetime_ps": 78, "percent_of_heat": 1.8}, {"branch": 3, "at": "q = (0, 1/11, 1/3)", "equivalent_wavevectors": 6, "frequency_cm-1": 66, "speed_km_per_s": 6.1, "lifetime_ps": 30, "percent_of_heat": 1.7}], "heat_capacity_weighted_anharmonic_linewidth_percent_of_frequency": 0.55, "cubic_forces_at_classical_thermal_displacements_percent_of_harmonic": 12, "four_phonon_percent_of_heat_carrying_phonons_scattering": 3, "tunnelling_percent_of_conductivity": 1}, "structure": {"cell": {"a": 4.661, "c": 14.709}, "sites": [["Mg", "3a", 0, 0, 0], ["Pt", "3b", 0, 0, 0.5], ["B", "6c", 0, 0, 0.2441], ["O", "18f", 0.0046, 0.2971, 0.2469]], "relaxed_in": "r²SCAN", "starting_structure": "a calculated one, made by putting other elements into a structure from the Materials Project or the Crystallography Open Database and relaxing it with the learned potential PET-OMat"}, "ground_state": {"method": "r²SCAN", "program": "dft", "energy_above_hull_meV_per_atom": 1, "magnetic_order": "none"}, "notes_on_the_results": {"notes": ["The conductivity would be 4% higher without four-phonon scattering, and 1% lower in the relaxation-time approximation.", "Our own correction for the longest sound waves, which phono3py's mesh samples poorly, gives 10% of the conductivity.", "By the fitted force constants, the lowest optical mode at Γ is 259 cm⁻¹, with 72% of its kinetic energy on O and 18% on Mg; and the lowest mode of the waves that double the cell, at q = (0, 0, 3/2), is 90 cm⁻¹, moving the atoms mostly perpendicular to c, with 70% of its kinetic energy on Pt and 25% on O. A mode can be low because its atoms are heavy, so these shares needn't show which atom is held most loosely.", "A separate calculation of its harmonic spectrum, by frozen waves, found no imaginary mode at its own wavevectors."]}, "run_times": {"this_property": ["Drawing of randomly displaced supercells: 2 s on 4 vCPUs (AMD EPYC).", "r²SCAN single point, 146 runs: from 8 s (30 atoms, 9 k-points) to 25 s (50 atoms, 12 k-points) on 4 vCPUs (AMD EPYC), summing to 35 min.", "r²SCAN DFPT permittivity and Born charges with their ground state (10 atoms, 196 k-points, further k-points of its own for the field's response): 8 s on 16 vCPUs (AMD EPYC).", "phono3py and FourPhonon, phonon Boltzmann transport with three-phonon scattering and randomly sampled four-phonon processes, after a fit of force constants to given forces (10 atoms, 1,089 three-phonon q-points): 5.0 min on 16 vCPUs (AMD EPYC).", "Together these used 3.7 vCPU-hours."]}}